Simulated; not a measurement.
{"formula": "RbNa2ScBr6", "space_group": "R3", "property": "relaxed structure and formation energy", "method": {"name": "r²SCAN+rVV10", "program": "dft"}, "notes": ["A learned potential took the relaxation's first steps, and DFT finished it. No distortion of lower symmetry was looked for, except any that an order of spins or orbitals brings, so the crystal may be unstable against one.", "The hull is built from a list of measured and predicted phases of these elements, in the same method. Most of those were relaxed by a learned potential and then loosely by DFT, which in a few left the potential's cell as it was.", "In our tests the cohesive energies of 22 transition metals missed by 0.4 eV per atom on average, and a compound carries its elements' errors in proportion.", "A label such as Na1 counts that element's sites, in the structure's order.", "The formation energy is relative to bcc Rb, bcc Na, hcp Sc (ferromagnetic in r²SCAN+rVV10, unlike the real metal; the moments lower that metal by about 40 meV per Sc atom) and solid Br₂.", "Our list of phases has no other structure of this formula, so none was compared.", "The gap of a halide in r²SCAN+rVV10 is typically 25 to 35% too narrow, by our tests."], "structure": {"cell": {"a": 7.364, "c": 20.139}, "sites": [["Rb", "3a", 0, 0, 0], ["Na", "3a", 0, 0, 0.1946], ["Na", "3a", 0, 0, 0.7162], ["Sc", "3a", 0, 0, 0.5257], ["Br", "9b", 0.0299, 0.3643, 0.1193], ["Br", "9b", 0.0904, 0.7342, 0.2748]], "relaxed_in": "r²SCAN+rVV10", "before_relaxation": {"source": "a calculated one from the Alexandria database", "space_group": "R3", "cell": {"a": 7.557, "c": 20.632}, "sites": [["Rb", "3a", 0, 0, 0], ["Na", "3a", 0, 0, 0.1965], ["Na", "3a", 0, 0, 0.7146], ["Sc", "3a", 0, 0, 0.5219], ["Br", "9b", 0.0348, 0.3674, 0.1178], ["Br", "9b", 0.0868, 0.7209, 0.2701]]}}, "values": {"formation_energy_eV_per_atom": -1.875, "energy_above_hull_meV_per_atom": 47, "cohesive_energy_eV_per_atom": 3.49, "band_gap_eV": 3.75, "gap_is_direct": false, "least_direct_gap_eV": 3.78, "density_g_per_cm3": 3.45, "volume_Å3_per_atom": 31.52, "magnetic_order": "none", "dimensions_of_bonding": 3, "is_polar": true, "nearest_neighbours_Å": {"Sc–Br": 2.66, "Na–Br": 2.86, "Rb–Br": 3.26}, "neighbours": {"Rb": "6 Br (3 at 3.26 and 3 at 3.53 Å) [RbBr₆ octahedron, angles 79 to 108°]", "Na1": "6 Br (3 at 2.86 and 3 at 2.99 Å) [NaBr₆ octahedron, angles 76 to 98°]", "Na2": "6 Br (3 at 2.93 and 3 at 3.01 Å) [NaBr₆ octahedron, angles 74 to 102°]", "Sc": "6 Br (3 at 2.66 and 3 at 2.67 Å) [ScBr₆ octahedron, angles 85 to 98°]", "Br1": "1 Sc at 2.67 Å, 2 Na at 2.93 and 2.99 Å and 1 Rb at 3.53 Å", "Br2": "1 Sc at 2.66 Å, 2 Na at 2.86 and 3.01 Å and 1 Rb at 3.26 Å"}, "shortest_distances_of_other_pairs_Å": {"Na–Sc": 3.84, "Rb–Na": 3.92}, "lowest_mixture_of_other_formulas": [{"formula": "Rb3Sc2Br9", "space_group": "P6_3/mmc", "share_of_atoms": 0.467, "formation_energy_eV_per_atom": -2.017, "structure_is_from": "the Materials Project"}, {"formula": "NaBr", "space_group": "Fm-3m", "share_of_atoms": 0.4, "formation_energy_eV_per_atom": -1.8, "structure_is_from": "the Materials Project"}, {"formula": "ScBr3", "space_group": "R-3", "share_of_atoms": 0.133, "formation_energy_eV_per_atom": -1.954, "structure_is_by_analogy": true}], "energy_above_that_mixture_meV_per_atom": 47}, "notes_on_the_results": {"notes": ["Through its 6 Br, Na1 shares edges with 3 Sc, and corners with 6 Na (Na–Br–Na 121 to 152°). Through its 6 Br, Na2 shares a face with 1 Sc, and corners with 6 Na (Na–Br–Na 121 to 152°) and 3 Sc. Through its 6 Br, Sc shares a face with 1 Na, edges with 3 Na, and corners with 3 Na. That count leaves out Rb.", "No moments survive from a start with parallel spins.", "The band gap is indirect, from a point near k = (0, 0.36, 0.5) to Γ. The least direct gap lies at a point near k = (0.09, 0.09, 0.01). Here k is in the reciprocal axes of the conventional cell."], "on_the_method": {"known_error": "On compounds with a large volume per atom in our tests, it missed measured formation enthalpies by 0.06 eV per atom and volumes by 1.7% on average. Its competing phases and elements may have used any of our builds. Put on one zero, their energies agreed within 0.13 meV per atom in nine of ten, but about one magnetic run in fifty ended in another state."}}, "run_times": {"relaxation_and_ground_state": ["The learned potential PET-MAD, first guess at the structure, which DFT may not use (10 atoms): 12 s on 4 vCPUs (Intel Xeon).", "r²SCAN+rVV10 single point, 2 runs (10 atoms): 14 s (3×3×3 k-mesh, spin-polarised) and 18 s (5×5×5 k-mesh) on 4 vCPUs (Intel Xeon).", "r²SCAN+rVV10 relaxation (10 atoms, 3×3×3 k-mesh, 6 steps): 17 s on 4 vCPUs (Intel Xeon).", "r²SCAN+rVV10 single point with band energies (10 atoms, 3×3×3 k-mesh, bands at 51 k-points): 6 s on 16 vCPUs (AMD EPYC).", "r²SCAN+rVV10 single point with band energies, 3 runs (10 atoms, 3×3×3 k-mesh): from 9 s (bands at 15 k-points) to 19 s (bands at 33 k-points) on 4 vCPUs (Intel Xeon), summing to 45 s.", "Together these used 8.7 vCPU-minutes."]}}